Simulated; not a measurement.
{"series": "dissociative adsorption, as the crystal changes (reaction: Al(CH₃)₃(g) → Al(CH₃)₂* + CH₃*; face: (001)-β2(2×4); cover of the other sites: none; at the two atoms of one dimer (bare As and bare As))", "what_changes": "the crystal", "about": "These values are gathered from the members' own records, and the series may have further members that aren't given here. A pair of members is compared in the methods that have both. The methods disagree on it if two put it in opposite orders, each by more than any stated margin, and it's otherwise too close to tell if one is within that margin. Signs are counted likewise. A percentage is null where the mean size is within the margin. Agreement between methods doesn't show that they're right.", "quantities": [{"quantity": "the barrier from the lowest earlier minimum on the surface to the saddle, in eV", "methods_and_checks": ["Plane-wave PAW DFT on slabs in the DFT code, with no zero-point terms. A learned potential proposed the structures, r²SCAN+rVV10 converged them, and any other method is a single point on those. This sort of step missed our check against measurements. Against 3 measured activation energies of hydrides' and HCl's sticking on Si(001) and Ge(001), with zero-point terms added and the lowest of our mechanisms for each, r²SCAN+rVV10 was off by 0.33 eV on average (98% of their mean size), and too low in each. On the same structures the error was 0.26 eV (77%) in HSE06-D3(BJ), 0.21 eV (62%) in rev-vdW-DF2, 0.19 eV (57%) in RPBE. An apparent activation energy of sticking is only a rough measure of the saddle's energy from the gas. RPBE has no dispersion term, so can put a state that dispersion binds, as it does a large adsorbed molecule, far too high. The methods' agreement is therefore also counted without it."], "members": [{"member": "GaAs", "note": "Its own record lists a doubt.", "r²SCAN+rVV10": 1.84, "HSE06-D3(BJ)": 1.9, "rev-vdW-DF2": 1.62, "RPBE": 1.6}, {"member": "InAs", "note": "Its own record lists a doubt. ", "r²SCAN+rVV10": 1.43, "HSE06-D3(BJ)": 1.5, "rev-vdW-DF2": 1.2, "RPBE": 1.09}], "agreement": {"margin": 0.03, "all methods but RPBE": {"on_each_member's_sign": {"agree": 2, "disagree": 0}, "on_each_pair's_order": {"agree": 1, "disagree": 0}}, "all methods": {"on_each_member's_sign": {"agree": 2, "disagree": 0}, "on_each_pair's_order": {"agree": 1, "disagree": 0}}, "HSE06-D3(BJ) against r²SCAN+rVV10": {"on_each_member's_sign": {"agree": 2, "disagree": 0}, "on_each_pair's_order": {"agree": 1, "disagree": 0}, "mean_difference": 0.065, "mean_absolute_difference_as_percent_of_the_mean_size": 4.0, "mean_absolute_difference_in_changes_between_members_as_percent_of_their_mean_size": 2.4}, "rev-vdW-DF2 against r²SCAN+rVV10": {"on_each_member's_sign": {"agree": 2, "disagree": 0}, "on_each_pair's_order": {"agree": 1, "disagree": 0}, "mean_difference": -0.225, "mean_absolute_difference_as_percent_of_the_mean_size": 13.8, "mean_absolute_difference_in_changes_between_members_as_percent_of_their_mean_size": 2.4}, "RPBE against r²SCAN+rVV10": {"on_each_member's_sign": {"agree": 2, "disagree": 0}, "on_each_pair's_order": {"agree": 1, "disagree": 0}, "mean_difference": -0.29, "mean_absolute_difference_as_percent_of_the_mean_size": 17.7, "mean_absolute_difference_in_changes_between_members_as_percent_of_their_mean_size": 24.4}}}, {"quantity": "the largest rise on the whole way from the reactants to the products, any desorption included, in eV", "methods_and_checks": ["Plane-wave PAW DFT on slabs in the DFT code, with no zero-point terms. A learned potential proposed the structures, r²SCAN+rVV10 converged them, and any other method is a single point on those. This sort of step missed our check against measurements. Against 3 measured activation energies of hydrides' and HCl's sticking on Si(001) and Ge(001), with zero-point terms added and the lowest of our mechanisms for each, r²SCAN+rVV10 was off by 0.33 eV on average (98% of their mean size), and too low in each. On the same structures the error was 0.26 eV (77%) in HSE06-D3(BJ), 0.21 eV (62%) in rev-vdW-DF2, 0.19 eV (57%) in RPBE. An apparent activation energy of sticking is only a rough measure of the saddle's energy from the gas. RPBE has no dispersion term, so can put a state that dispersion binds, as it does a large adsorbed molecule, far too high. The methods' agreement is therefore also counted without it."], "members": [{"member": "GaAs", "note": "Its own record lists a doubt.", "r²SCAN+rVV10": 1.84, "HSE06-D3(BJ)": 1.9, "rev-vdW-DF2": 1.62, "RPBE": 1.6}, {"member": "InAs", "note": "Its own record lists a doubt. ", "r²SCAN+rVV10": 1.43, "HSE06-D3(BJ)": 1.5, "rev-vdW-DF2": 1.2, "RPBE": 1.14}], "agreement": {"margin": 0.03, "all methods but RPBE": {"on_each_member's_sign": {"agree": 2, "disagree": 0}, "on_each_pair's_order": {"agree": 1, "disagree": 0}}, "all methods": {"on_each_member's_sign": {"agree": 2, "disagree": 0}, "on_each_pair's_order": {"agree": 1, "disagree": 0}}, "HSE06-D3(BJ) against r²SCAN+rVV10": {"on_each_member's_sign": {"agree": 2, "disagree": 0}, "on_each_pair's_order": {"agree": 1, "disagree": 0}, "mean_difference": 0.065, "mean_absolute_difference_as_percent_of_the_mean_size": 4.0, "mean_absolute_difference_in_changes_between_members_as_percent_of_their_mean_size": 2.4}, "rev-vdW-DF2 against r²SCAN+rVV10": {"on_each_member's_sign": {"agree": 2, "disagree": 0}, "on_each_pair's_order": {"agree": 1, "disagree": 0}, "mean_difference": -0.225, "mean_absolute_difference_as_percent_of_the_mean_size": 13.8, "mean_absolute_difference_in_changes_between_members_as_percent_of_their_mean_size": 2.4}, "RPBE against r²SCAN+rVV10": {"on_each_member's_sign": {"agree": 2, "disagree": 0}, "on_each_pair's_order": {"agree": 1, "disagree": 0}, "mean_difference": -0.265, "mean_absolute_difference_as_percent_of_the_mean_size": 16.2, "mean_absolute_difference_in_changes_between_members_as_percent_of_their_mean_size": 12.2}}}, {"quantity": "the saddle's energy from the gas, in eV", "methods_and_checks": ["Plane-wave PAW DFT on slabs in the DFT code, with no zero-point terms. A learned potential proposed the structures, r²SCAN+rVV10 converged them, and any other method is a single point on those. This sort of step missed our check against measurements. Against 3 measured activation energies of hydrides' and HCl's sticking on Si(001) and Ge(001), with zero-point terms added and the lowest of our mechanisms for each, r²SCAN+rVV10 was off by 0.33 eV on average (98% of their mean size), and too low in each. On the same structures the error was 0.26 eV (77%) in HSE06-D3(BJ), 0.21 eV (62%) in rev-vdW-DF2, 0.19 eV (57%) in RPBE. An apparent activation energy of sticking is only a rough measure of the saddle's energy from the gas. RPBE has no dispersion term, so can put a state that dispersion binds, as it does a large adsorbed molecule, far too high. The methods' agreement is therefore also counted without it."], "members": [{"member": "GaAs", "note": "Its own record lists a doubt.", "r²SCAN+rVV10": 0.65, "HSE06-D3(BJ)": 0.55, "rev-vdW-DF2": 0.76, "RPBE": 1.54}, {"member": "InAs", "note": "Its own record lists a doubt. ", "r²SCAN+rVV10": 0.41, "HSE06-D3(BJ)": 0.34, "rev-vdW-DF2": 0.47, "RPBE": 1.14}], "agreement": {"margin": 0.03, "all methods but RPBE": {"on_each_member's_sign": {"agree": 2, "disagree": 0}, "on_each_pair's_order": {"agree": 1, "disagree": 0}}, "all methods": {"on_each_member's_sign": {"agree": 2, "disagree": 0}, "on_each_pair's_order": {"agree": 1, "disagree": 0}}, "HSE06-D3(BJ) against r²SCAN+rVV10": {"on_each_member's_sign": {"agree": 2, "disagree": 0}, "on_each_pair's_order": {"agree": 1, "disagree": 0}, "mean_difference": -0.085, "mean_absolute_difference_as_percent_of_the_mean_size": 16.0, "mean_absolute_difference_in_changes_between_members_as_percent_of_their_mean_size": 12.5}, "rev-vdW-DF2 against r²SCAN+rVV10": {"on_each_member's_sign": {"agree": 2, "disagree": 0}, "on_each_pair's_order": {"agree": 1, "disagree": 0}, "mean_difference": 0.085, "mean_absolute_difference_as_percent_of_the_mean_size": 16.0, "mean_absolute_difference_in_changes_between_members_as_percent_of_their_mean_size": 20.8}, "RPBE against r²SCAN+rVV10": {"on_each_member's_sign": {"agree": 2, "disagree": 0}, "on_each_pair's_order": {"agree": 1, "disagree": 0}, "mean_difference": 0.81, "mean_absolute_difference_as_percent_of_the_mean_size": 152.8, "mean_absolute_difference_in_changes_between_members_as_percent_of_their_mean_size": 66.7}}}, {"quantity": "the adsorption energy, in eV", "methods_and_checks": ["Plane-wave PAW DFT on slabs in the DFT code, with no zero-point terms. A learned potential proposed the structures, r²SCAN+rVV10 converged them, and any other method is a single point on those. This sort of step missed our check against measurements. Against 3 measured activation energies of hydrides' and HCl's sticking on Si(001) and Ge(001), with zero-point terms added and the lowest of our mechanisms for each, r²SCAN+rVV10 was off by 0.33 eV on average (98% of their mean size), and too low in each. On the same structures the error was 0.26 eV (77%) in HSE06-D3(BJ), 0.21 eV (62%) in rev-vdW-DF2, 0.19 eV (57%) in RPBE. An apparent activation energy of sticking is only a rough measure of the saddle's energy from the gas. RPBE has no dispersion term, so can put a state that dispersion binds, as it does a large adsorbed molecule, far too high. The methods' agreement is therefore also counted without it."], "members": [{"member": "GaAs", "note": "Its own record lists a doubt.", "r²SCAN+rVV10": -1.19, "HSE06-D3(BJ)": -1.35, "rev-vdW-DF2": -0.87, "RPBE": -0.07}, {"member": "InAs", "note": "Its own record lists a doubt. ", "r²SCAN+rVV10": -1.02, "HSE06-D3(BJ)": -1.16, "rev-vdW-DF2": -0.72, "RPBE": 0.04}], "agreement": {"margin": 0.03, "all methods but RPBE": {"on_each_member's_sign": {"agree": 2, "disagree": 0}, "on_each_pair's_order": {"agree": 1, "disagree": 0}}, "all methods": {"on_each_member's_sign": {"agree": 1, "disagree": 1}, "on_each_pair's_order": {"agree": 1, "disagree": 0}}, "HSE06-D3(BJ) against r²SCAN+rVV10": {"on_each_member's_sign": {"agree": 2, "disagree": 0}, "on_each_pair's_order": {"agree": 1, "disagree": 0}, "mean_difference": -0.15, "mean_absolute_difference_as_percent_of_the_mean_size": 13.6, "mean_absolute_difference_in_changes_between_members_as_percent_of_their_mean_size": 11.8}, "rev-vdW-DF2 against r²SCAN+rVV10": {"on_each_member's_sign": {"agree": 2, "disagree": 0}, "on_each_pair's_order": {"agree": 1, "disagree": 0}, "mean_difference": 0.31, "mean_absolute_difference_as_percent_of_the_mean_size": 28.1, "mean_absolute_difference_in_changes_between_members_as_percent_of_their_mean_size": 11.8}, "RPBE against r²SCAN+rVV10": {"on_each_member's_sign": {"agree": 1, "disagree": 1}, "on_each_pair's_order": {"agree": 1, "disagree": 0}, "mean_difference": 1.09, "mean_absolute_difference_as_percent_of_the_mean_size": 98.6, "mean_absolute_difference_in_changes_between_members_as_percent_of_their_mean_size": 35.3}}}, {"quantity": "the reaction energy, in eV", "methods_and_checks": ["Plane-wave PAW DFT on slabs in the DFT code, with no zero-point terms. A learned potential proposed the structures, r²SCAN+rVV10 converged them, and any other method is a single point on those. This sort of step missed our check against measurements. Against 3 measured activation energies of hydrides' and HCl's sticking on Si(001) and Ge(001), with zero-point terms added and the lowest of our mechanisms for each, r²SCAN+rVV10 was off by 0.33 eV on average (98% of their mean size), and too low in each. On the same structures the error was 0.26 eV (77%) in HSE06-D3(BJ), 0.21 eV (62%) in rev-vdW-DF2, 0.19 eV (57%) in RPBE. An apparent activation energy of sticking is only a rough measure of the saddle's energy from the gas. RPBE has no dispersion term, so can put a state that dispersion binds, as it does a large adsorbed molecule, far too high. The methods' agreement is therefore also counted without it."], "members": [{"member": "GaAs", "note": "Its own record lists a doubt.", "r²SCAN+rVV10": -1.31, "HSE06-D3(BJ)": -1.55, "rev-vdW-DF2": -1.03, "RPBE": -0.26}, {"member": "InAs", "note": "Its own record lists a doubt. ", "r²SCAN+rVV10": -1.37, "HSE06-D3(BJ)": -1.62, "rev-vdW-DF2": -1.09, "RPBE": -0.42}], "agreement": {"margin": 0.03, "all methods but RPBE": {"on_each_member's_sign": {"agree": 2, "disagree": 0}, "on_each_pair's_order": {"agree": 1, "disagree": 0}}, "all methods": {"on_each_member's_sign": {"agree": 2, "disagree": 0}, "on_each_pair's_order": {"agree": 1, "disagree": 0}}, "HSE06-D3(BJ) against r²SCAN+rVV10": {"on_each_member's_sign": {"agree": 2, "disagree": 0}, "on_each_pair's_order": {"agree": 1, "disagree": 0}, "mean_difference": -0.245, "mean_absolute_difference_as_percent_of_the_mean_size": 18.3, "mean_absolute_difference_in_changes_between_members_as_percent_of_their_mean_size": 16.7}, "rev-vdW-DF2 against r²SCAN+rVV10": {"on_each_member's_sign": {"agree": 2, "disagree": 0}, "on_each_pair's_order": {"agree": 1, "disagree": 0}, "mean_difference": 0.28, "mean_absolute_difference_as_percent_of_the_mean_size": 20.9, "mean_absolute_difference_in_changes_between_members_as_percent_of_their_mean_size": 0.0}, "RPBE against r²SCAN+rVV10": {"on_each_member's_sign": {"agree": 2, "disagree": 0}, "on_each_pair's_order": {"agree": 1, "disagree": 0}, "mean_difference": 1.0, "mean_absolute_difference_as_percent_of_the_mean_size": 74.6, "mean_absolute_difference_in_changes_between_members_as_percent_of_their_mean_size": 166.7}}}]}